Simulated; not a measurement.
{"formula": "MgFeIrO6", "space_group": "P-31c", "property": "Mössbauer parameters", "of": {"nucleus": "193Ir"}, "method": {"name": "r²SCAN", "program": "dft", "known_error": "These runs use the DFT code's usual PAW data, as the ground state did."}, "notes": ["The hyperfine field rests on the calculated magnetic order, leaves out its orbital and dipolar parts, which can be as large, and isn't given as a value. It has hardly been tested at this nucleus, and may be several times off.", "Spin–orbit coupling is left out, which can move the gradients at and beside Ir. In our tests it moved some heavy elements' by next to nothing, and Bi's in Bi₂Se₃ by over half.", "The gradients are those of the magnetic state, whose order, uneven filling of the orbitals or slight distortion can give a site a gradient or an asymmetry that the structure's symmetry forbids.", "The gradient at Ir depends on how its open d shell is filled, which spin–orbit coupling, left out here, can change. In our tests on four salts of Fe with nearly degenerate d orbitals, the splittings were mostly 1.6 to 3 times too large.", "The remaining notes are on the crystal's structure and ground state.", "The magnetic orders were compared without spin–orbit coupling, which is strong on Ir, and can change which is lowest.", "r²SCAN+U can choose the wrong magnetic order, or give one to a crystal that really has none."], "caution": "The crystal's structure or ground state is in some doubt; see the notes after the results.", "structure": {"cell": {"a": 4.996, "c": 8.608}, "sites": [["Mg", "2c", "1/3", "2/3", 0.25], ["Fe", "2b", 0, 0, 0], ["Ir", "2d", "2/3", "1/3", 0.25], ["O", "12i", 0.0205, 0.3509, 0.6265]], "relaxed_in": "r²SCAN+U (U = 2.5 eV on Fe)", "starting_structure": "a calculated one from the Alexandria database"}, "values": {"sites": {"Ir": {"isomer_shift_mm_per_s": 1.36, "quadrupole_splitting_mm_per_s": 2.1, "Vzz_1e21_V_per_m2": 13.6, "asymmetry": 0, "Vzz_axis": "along c", "contact_hyperfine_field_T": null}}}, "ground_state": {"method": "r²SCAN+U", "program": "dft", "energy_above_hull_meV_per_atom": 122, "magnetic_order": "ferrimagnetic"}, "notes_on_the_results": {"notes": ["The parameters are for atoms at rest. Velocities are for the γ ray of 73 keV. They are calculated without the U, on the structure and in the magnetic order that r²SCAN+U gave. The splitting has the sign of eQVzz, for the ground level's tabulated quadrupole moment Q of +751 mb (Stone, IAEA, INDC(NDS)-0833, 2021).", "At Ir the calculation gives a contact hyperfine field of +67.9 T, counted as positive along the crystal's net spin moment.", "By Löwdin's projections in the DFT code, Ir's d orbitals hold 6.51 electrons, and dxy + dx²−y² − (dxz + dyz)/2 − dz² is +0.11, with z along the axis of Vzz. These counts move charge from anions to cations, so they compare only between sites with like neighbours, and to about 0.03 electron. A positive imbalance makes Vzz more positive, but uneven p orbitals, which aren't counted, often outweigh it.", "The isomer shift is against Ir metal, from the density at the nucleus by a straight line that is fitted to the measured shifts of 7 sites. So few sites make the known error itself unsure, and five of them are complex ions, which we calculated in salts of our own choice.", "The remaining notes are on the crystal's structure and ground state.", "The electrons with a U may settle in several states, and this is the lowest that a search found in this cell.", "The crystal comes out as a metal with its U, which suits insulators: a U favours moments, and an order of charges or orbitals that would open a gap can be missed.", "Spin–orbit coupling takes the ground state's density of states at the Fermi level from 0.28 to 0.35 per eV per atom."]}, "run_times": {"this_property": ["r²SCAN single point with electric field gradients (18 atoms, 1,296 k-points, spin-polarised): 1.8 min on 16 vCPUs (Intel Xeon).", "r²SCAN single point with electric field gradients on a coarser k-mesh as a check (18 atoms, 600 k-points, spin-polarised): 4.5 min on 4 vCPUs (Intel Xeon).", "r²SCAN single point (18 atoms, 75 k-points, spin-polarised): 22 s on 4 vCPUs (AMD EPYC).", "r²SCAN single point, 2 runs (18 atoms, 600 k-points, spin-polarised): 31 to 42 s each on 16 vCPUs (AMD EPYC).", "Together these used 68 vCPU-minutes."]}}